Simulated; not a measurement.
{"formula": "CaPt2O4", "space_group": "P4_2/mmc", "property": "phonon-limited electrical resistivity", "method": {"name": "An attempt at harmonic phonons and their coupling to the electrons by linear response in r²SCAN, without spin–orbit coupling, and then at the Boltzmann equation, whose result our own script scales to the converged plasma energy", "program": "dft", "known_error": "In our tests it gave 0.35 to 1.6 times the measured resistivities of 37 compounds, and typically 0.85 times."}, "notes": ["The DFT code relaxed the crystal again in r²SCAN, where its volume is the same. Linear response gave its harmonic phonons and their coupling to the electrons, on a mesh that stands for a supercell 11 Å wide. The electrons' smearing of 0.4 eV, with which the phonons were calculated, can hide a weak charge-density wave. For the sums over the Fermi surface, the phonons and their coupling were interpolated onto a much denser mesh.", "The remaining notes are on the crystal's structure and ground state.", "Without a U, r²SCAN can turn an insulating oxide or halide with moments into a metal.", "r²SCAN can give a metal moments that are too large, or that the real one lacks, and can choose the wrong order."], "caution": "Some of these results are doubtful; see the notes after them.", "values": {"resistivity_300K_microohm_cm": null}, "structure": {"cell": {"a": 5.708, "c": 5.669}, "sites": [["Ca", "2c", 0, 0.5, 0], ["Pt", "4j", 0.2414, 0, 0], ["O", "8n", 0.2426, 0.2426, 0.25]], "relaxed_in": "r²SCAN", "starting_structure": "a calculated one from the Materials Project"}, "ground_state": {"method": "r²SCAN", "program": "dft", "energy_above_hull_meV_per_atom": 119, "magnetic_order": "ferromagnetic", "kind_of_order_is_decided_in_this_method": false}, "notes_on_the_results": {"notes": ["No value is given. The ground state has moments, which a run in PBEsol didn't keep, and this calculation is of the crystal without them.", "The run's numbers follow all the same. They may be far off.", "By the Boltzmann equation, phonons give a perfect crystal 75.0 μΩ cm at 300 K, as the inverse of its mean conductivity. It is 66.7 in the plane of a and b, and 99.7 along c.", "Carriers, in r²SCAN: a plasma energy of 2.97 eV, 0.83 states per eV per atom at the Fermi level, and a root mean square speed of 0.23 × 10⁶ m/s. The plasma energy is a root mean square over directions. It is 3.15 in the plane of a and b, and 2.57 along c. The density of states is averaged over much less than 0.1 eV, and a mean over that range differs from it.", "Scattering: λ = 0.71, and λ_tr = 0.70 with each collision counted by how much it turns the current. Half of λ_tr comes from phonons under 16.8 meV. The lifetime, by Drude's formula, is 7.40 fs.", "In μΩ cm, the resistivity is 1207 λ_tr over the square of the plasma energy in eV, times 0.90 for how fully 300 K excites the phonons, and times 0.88 for the rest: the current favours the states that scatter least, and the bands change within kT of the Fermi level. With only the temperature and the phonons' excitation changed, as in Ziman's formula, it rises by 0.396% per K at 300 K, and falls to 11.1 μΩ cm at 77 K, where that formula errs high. Half of the resistivity at 77 K comes from phonons under 9.7 meV.", "The mean free path, weighted by the current, is 4.00 nm. A square wire 8 nm wide along a, the best of three directions at right angles, would have 73.8 μΩ cm, if its walls scatter every electron diffusely. Wires in other directions may differ: in our two tests on cubic metals, they gave up to 7% more in NiAl, and about twice as much in ReO₃.", "By Drude's formula, the resistivity is scaled from the plasma energy on the Fermi surface's mesh to the converged one. The mean free path isn't scaled, and its change with the mesh isn't given. With an eighth of the points on the mesh for the Fermi surface, the resistivity comes out 6% lower, and changes by up to 8% along single directions, and the wire's differs by 7%. The density of states on the mesh for the Fermi surface is 6% above the converged one, so λ is probably about as much too high. The figure that is given for the states at the Fermi level is the converged one, and not the mesh's. There were 2 runs, in which the phonons' mesh, the k-points and the Fermi surface's mesh stood for supercells of the following widths. At 11, 34 and 91 Å, the Fermi surface wasn't well resolved, and λ was 0.72. The run at 11, 34 and 137 Å gave this result. The phonons' own mesh wasn't refined. At q = (0.5, 0, 0) and q = (0.5, 0, 0.5) in the reciprocal axes of the cell that is given, where a distortion would double the primitive cell, the phonons are merely interpolated, so an instability there could be missed.", "The Fermi level lies on a narrow peak, where the density of states is 29% above its mean over about 0.2 eV either way. The smeared phonons don't feel that peak, and scattering would wash it out, so λ may be too high. Spin–orbit coupling is left out, which may matter with Pt.", "The remaining notes are on the crystal's structure and ground state.", "The magnetic order is undecided, since the lowest states are too close to rank with confidence.", "The moments vanish in a run with spin–orbit coupling, so the magnetic order that is given may exist only without it."]}, "run_times": {"this_property": ["r²SCAN single point, 2 runs (14 atoms): 7 s (48 k-points) and 17 s (432 k-points) on 4 vCPUs.", "r²SCAN relaxation, 2 runs (14 atoms): 8 s (200 k-points, 6 steps) and 12 s (432 k-points, 5 steps) on 16 vCPUs (AMD EPYC).", "r²SCAN DFPT electron–phonon coupling with its ground state, Boltzmann resistivity and Eliashberg equations, 2 runs (14 atoms, 216 k-points, 8-point q-mesh): 45 min (4,096-point fine k- and q-mesh) and 63 min (13,824-point fine k- and q-mesh) on 60 vCPUs (Intel Xeon).", "Together these used 108 vCPU-hours."]}}